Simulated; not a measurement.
{"material": "amorphous SiO₂/largely crystalline HfO₂ with an oxide layer of 50% W and 50% Yb, at 10.9×10¹⁴ cations/cm²", "family": "thinner and thicker dipole layers between amorphous silica and largely crystalline hafnia", "design": {"dopant": "Yb", "codopant": "W", "share": 50, "cations": 12}, "added_cations_1e14_per_cm2": {"W": 5.44, "Yb": 5.44}, "method": "Learned potentials made this structure. NEP89 quenched the two films, and PET-MAD relaxed them, and then, with every mass set to 25 u, melted the middle of the stack at 5000 K, held it at 3200 K for 4.5 ps, cooled it to 1400 K in 9 ps and then to 100 K, and relaxed it. r²SCAN in VASP at 420 eV (PAW, Γ point, dipole correction) then relaxed it for up to 12 steps, towards 0.12 eV/Å. Atoms tagged 0 stayed where the potentials put them, and those tagged 2 moved as one body. A threshold shift is the vacuum step of a blank, which is the same stack with a layer of HfO₂, less this stack's. The learned potential is poor for open 4f shells, so it melted Lu in place of Yb, and only the DFT relaxation tells the two apart. There Yb is trivalent, with its 4f electrons held in the core, so their levels are left out of the gap. Our DFT code has no PAW file of Eu, Gd or Yb with 4f in the core, so VASP calculated these cells. The undoped ones are our DFT code's. The blank's layer has as many cations as this one. What HSE06 adds to the blank is taken from a blank with eight. No cell was tested for whether bonds still join the silica to the hafnia.", "check_against_measurements": "At this dose the method failed its check. With La, Al and Y, mean shifts from the blank were 0.37 V off, where predicting no shift gives 0.29, though the three came out in the measured order. From the stack with no layer, which wasn't the check's zero, they were 0.20 V off. The measured values were interpolated or scaled from other doses, and the other elements and quantities are unchecked at this one. No measured shift was compared for W. No measured shift was compared for Yb.", "limits": "There is no silicon channel, gate metal or fixed charge, and the layer was put at the interface by hand. The potentials have no explicit long-range electrostatics. PET-MAD's energies favour large dipoles more than r²SCAN's do, so it probably exaggerates differences between layers. The slab's free faces can set its gap. The melt's height is fixed by an assumed volume for each oxide, which the added thickness mostly repeats.", "note": "This is one small glass. Its step scatters from glass to glass by 0.6 to 1.2 V, depending on the layer, so only the mean of many is a prediction. A state's shares are of its weight inside VASP's PAW spheres, and another division would give other shares.", "zero_of_the_shifts": "The blank only adds HfO₂ to HfO₂, which should shift nothing, yet its vacuum step lies 0.41 ± 0.05 V from that of the stack with no layer, for an unknown cause. So the zero of these shifts is unsure by about that much, and those from the blank were mostly more negative than the measured ones. This layer's mean shift is negative from the blank and positive from the stack with no layer, so the calculation doesn't show which way it moves a threshold.", "threshold_shift_of_all_cells_V": {"mean": -0.281, "standard_error": 0.092, "cells": 128, "mean_from_the_stack_with_no_layer": 0.129}, "r2SCAN": {"vacuum_step_hafnia_less_silica_eV": -0.251, "slab_gap_eV": 2.859, "highest_filled_state_shares": {"O": 0.87, "Si": 0.0, "Hf": 0.07, "W": 0.02, "Yb": 0.04}, "lowest_empty_state_shares": {"O": 0.18, "Si": 0.0, "Hf": 0.03, "W": 0.74, "Yb": 0.05}, "threshold_shift_V": -1.619, "largest_force_left_eV_per_angstrom": 0.224, "dopants": {"W": {"effective_coordination_number": 4.27, "oxygen_bond_angstrom": 1.831, "share_of_its_oxygens_on_Si": 0.0, "share_of_its_oxygens_on_Hf": 0.48}, "Yb": {"effective_coordination_number": 5.53, "oxygen_bond_angstrom": 2.221, "share_of_its_oxygens_on_Si": 0.0, "share_of_its_oxygens_on_Hf": 0.73}}, "Si_O_Si_bridges": 48, "oxygens_on_one_Si": 0, "O_O_bonds": 0}, "structure_from_the_learned_potentials": {"cell_angstrom": [10.5, 10.5, 32.0], "elements": "O Si Si O Si Si O O O O O O O O Si Si O Si O O Si O Si O O O O O O O O O Si Si Si Si O Si O O O O O O O O O Si Si Si O O Si O Si Si Si O O Si O Si O O O O O O O O Si O O O O Hf O Hf Hf O O Hf O O Hf O O O O O O O O O Hf O O O O Hf Hf O Hf Hf Hf O O Hf O Hf O O Hf Hf Hf O Hf O Hf Hf O Hf O O O O O O O O O O O O Hf O O Hf O O Hf Hf O O O W O W Yb W O Yb Yb O O O O O O O O O Yb O O Yb O O O O O O Yb W O O O W O W O O O", "tags": "001111010100100111101010100001111000001110011111100001000101111000001001212112212111211222221112121212211222212222211212111111122121111222211212111111111111111111111111111111111111111", "positions_angstrom": [[3.792, 8.636, 7.854], [7.759, 6.128, 6.121], [9.805, 1.11, 9.605], [5.543, 9.379, 12.452], [0.067, 8.674, 9.128], [2.098, 9.442, 11.234], [2.529, 9.743, 5.925], [4.062, 5.218, 10.053], [0.84, 8.974, 7.728], [9.657, 7.344, 9.192], [9.82, 1.981, 8.256], [0.315, 0.647, 6.236], [1.121, 8.538, 10.341], [5.934, 2.507, 5.83], [5.158, 8.145, 8.595], [5.847, 0.4, 11.987], [8.055, 3.393, 12.039], [3.195, 1.12, 9.279], [4.605, 1.391, 12.548], [5.305, 6.587, 8.213], [0.816, 1.372, 12.129], [7.894, 6.068, 7.732], [4.847, 5.254, 11.478], [7.062, 10.428, 5.784], [6.518, 3.042, 9.878], [6.581, 5.103, 5.672], [7.075, 1.338, 7.982], [5.059, 8.904, 5.547], [7.426, 7.683, 5.712], [5.072, 8.274, 10.188], [3.101, 8.509, 12.047], [6.058, 0.517, 10.415], [7.464, 4.104, 10.694], [0.003, 4.905, 6.26], [1.467, 10.311, 7.009], [2.9, 5.617, 6.054], [6.392, 8.9, 7.852], [5.436, 4.038, 6.138], [4.234, 3.954, 12.258], [4.739, 6.659, 12.272], [8.549, 1.391, 10.577], [0.161, 3.307, 6.106], [8.515, 2.015, 5.934], [6.435, 5.212, 11.215], [9.386, 2.76, 16.146], [0.59, 1.557, 10.512], [3.249, 2.392, 10.325], [8.431, 1.828, 12.14], [6.092, 1.62, 9.211], [7.073, 1.446, 6.364], [10.377, 5.223, 7.858], [4.625, 1.343, 8.562], [3.629, 8.592, 6.218], [8.661, 4.851, 9.883], [6.535, 8.962, 6.213], [9.963, 1.967, 6.636], [4.356, 5.309, 8.478], [1.281, 10.334, 12.31], [9.2, 5.596, 5.538], [3.512, 2.542, 11.919], [3.051, 10.359, 10.285], [4.649, 8.185, 11.755], [9.696, 10.021, 9.349], [1.372, 5.433, 5.586], [4.016, 4.548, 5.467], [2.956, 5.472, 7.679], [5.168, 4.098, 7.753], [2.117, 0.875, 8.083], [9.87, 1.586, 12.854], [3.246, 7.139, 5.646], [9.157, 5.873, 8.711], [7.161, 0.986, 12.788], [4.33, 7.367, 26.533], [8.283, 2.824, 18.429], [0.832, 10.181, 26.488], [6.079, 10.107, 22.37], [4.328, 9.018, 22.883], [0.832, 3.562, 24.998], [4.332, 8.813, 25.011], [9.748, 5.067, 17.704], [6.084, 4.976, 24.517], [2.776, 4.963, 22.248], [2.432, 1.448, 20.598], [6.261, 8.529, 21.086], [4.331, 3.561, 25.001], [0.743, 1.272, 22.551], [4.337, 3.746, 22.896], [6.084, 10.226, 24.527], [0.831, 4.927, 26.474], [7.829, 10.181, 26.488], [7.834, 4.928, 26.474], [2.582, 4.975, 24.518], [7.887, 3.643, 22.909], [6.682, 4.846, 17.947], [0.894, 7.93, 20.948], [7.829, 2.123, 26.529], [4.598, 6.964, 18.825], [7.829, 7.368, 26.532], [0.829, 1.055, 16.595], [6.081, 6.223, 26.104], [2.596, 10.443, 16.373], [4.33, 2.121, 26.532], [0.832, 8.815, 25.014], [8.37, 5.043, 19.076], [7.281, 3.345, 16.6], [2.582, 2.447, 24.716], [9.582, 7.7, 24.722], [7.831, 8.814, 25.012], [9.58, 10.227, 24.532], [9.417, 4.957, 22.442], [6.081, 7.7, 24.721], [2.581, 10.228, 24.529], [9.581, 6.222, 26.104], [9.58, 0.98, 26.113], [2.581, 6.223, 26.104], [0.716, 9.166, 22.831], [0.777, 2.615, 21.01], [0.831, 2.123, 26.528], [9.592, 0.049, 22.346], [6.081, 0.976, 26.11], [9.943, 6.779, 21.927], [8.115, 7.729, 21.402], [4.664, 0.757, 21.526], [3.076, 1.074, 18.038], [0.823, 3.994, 22.728], [6.778, 3.972, 20.496], [7.116, 0.281, 19.588], [9.58, 2.448, 24.718], [4.335, 10.179, 26.485], [2.398, 6.832, 21.892], [4.332, 4.927, 26.474], [6.331, 8.767, 17.386], [9.683, 4.259, 20.552], [9.538, 9.155, 20.735], [6.129, 4.608, 22.335], [9.582, 4.975, 24.516], [6.08, 2.448, 24.717], [7.83, 3.562, 24.999], [2.582, 7.701, 24.721], [5.081, 2.37, 19.304], [7.64, 1.922, 20.324], [2.581, 0.978, 26.111], [7.973, 9.076, 22.938], [0.831, 7.367, 26.532], [2.434, 9.189, 20.69], [3.987, 0.966, 19.615], [3.169, 4.776, 14.738], [10.092, 4.586, 15.506], [1.28, 4.939, 18.584], [4.647, 8.111, 17.368], [0.615, 2.678, 18.852], [8.012, 9.172, 18.538], [4.165, 7.895, 20.851], [8.251, 4.721, 15.393], [7.59, 0.99, 22.204], [5.132, 3.37, 16.055], [2.924, 8.817, 17.478], [9.565, 1.514, 20.742], [3.32, 4.497, 17.754], [2.055, 2.318, 12.61], [0.19, 6.391, 15.456], [1.244, 3.956, 16.41], [4.964, 4.7, 19.172], [1.285, 9.239, 15.278], [9.346, 0.375, 18.155], [5.217, 1.329, 14.98], [6.984, 1.572, 15.916], [4.682, 5.65, 21.229], [0.024, 4.163, 13.922], [4.609, 7.027, 16.059], [8.106, 7.02, 19.483], [3.086, 1.941, 15.392], [2.544, 10.489, 22.376], [10.103, 1.834, 17.598], [4.603, 9.829, 19.283], [2.196, 4.182, 20.502], [4.425, 10.094, 15.729], [10.312, 8.206, 15.448], [7.532, 6.071, 22.328], [3.246, 3.694, 16.032], [1.031, 6.834, 19.356], [9.285, 8.533, 14.125], [9.428, 8.546, 16.934]]}, "structure_after_r2SCAN": {"cell_angstrom": [10.5, 10.5, 32.0], "elements": "O Si Si O Si Si O O O O O O O O Si Si O Si O O Si O Si O O O O O O O O O Si Si Si Si O Si O O O O O O O O O Si Si Si O O Si O Si Si Si O O Si O Si O O O O O O O O Si O O O O Hf O Hf Hf O O Hf O O Hf O O O O O O O O O Hf O O O O Hf Hf O Hf Hf Hf O O Hf O Hf O O Hf Hf Hf O Hf O Hf Hf O Hf O O O O O O O O O O O O Hf O O Hf O O Hf Hf O O O W O W Yb W O Yb Yb O O O O O O O O O Yb O O Yb O O O O O O Yb W O O O W O W O O O", "tags": "001111010100100111101010100001111000001110011111100001000101111000001001212112212111211222221112121212211222212222211212111111122121111222211212111111111111111111111111111111111111111", "positions_angstrom": [[3.792, 8.636, 7.854], [7.759, 6.128, 6.121], [9.813, 1.127, 9.621], [5.579, 9.408, 12.439], [0.078, 8.674, 9.138], [2.097, 9.456, 11.231], [2.529, 9.743, 5.925], [4.047, 5.234, 10.048], [0.84, 8.974, 7.728], [9.656, 7.35, 9.183], [9.82, 1.981, 8.256], [0.315, 0.647, 6.236], [1.16, 8.517, 10.324], [5.934, 2.507, 5.83], [5.158, 8.145, 8.595], [5.854, 0.437, 12.015], [8.018, 3.437, 12.042], [3.189, 1.142, 9.281], [4.629, 1.456, 12.489], [5.305, 6.587, 8.213], [0.823, 1.408, 12.119], [7.894, 6.068, 7.732], [4.84, 5.294, 11.467], [7.062, 10.428, 5.784], [6.523, 3.052, 9.864], [6.581, 5.103, 5.672], [7.075, 1.338, 7.982], [5.059, 8.904, 5.547], [7.426, 7.683, 5.712], [5.055, 8.313, 10.176], [3.121, 8.568, 12.066], [6.093, 0.541, 10.438], [7.455, 4.128, 10.677], [0.003, 4.905, 6.26], [1.467, 10.311, 7.009], [2.9, 5.617, 6.054], [6.392, 8.9, 7.852], [5.436, 4.038, 6.138], [4.256, 3.983, 12.25], [4.765, 6.704, 12.233], [8.567, 1.411, 10.61], [0.161, 3.307, 6.106], [8.515, 2.015, 5.934], [6.422, 5.242, 11.162], [9.884, 3.581, 15.966], [0.604, 1.6, 10.498], [3.249, 2.426, 10.309], [8.452, 1.886, 12.163], [6.095, 1.62, 9.217], [7.073, 1.446, 6.364], [10.377, 5.223, 7.858], [4.625, 1.343, 8.562], [3.629, 8.592, 6.218], [8.669, 4.845, 9.872], [6.535, 8.962, 6.213], [9.963, 1.967, 6.636], [4.356, 5.309, 8.478], [1.223, 10.347, 12.254], [9.2, 5.596, 5.538], [3.519, 2.576, 11.909], [3.043, 10.386, 10.286], [4.664, 8.232, 11.756], [9.727, 10.034, 9.377], [1.372, 5.433, 5.586], [4.016, 4.548, 5.467], [2.956, 5.472, 7.679], [5.168, 4.098, 7.753], [2.117, 0.875, 8.083], [9.905, 1.725, 12.854], [3.246, 7.139, 5.646], [9.157, 5.873, 8.711], [7.154, 1.082, 12.828], [4.938, 8.234, 26.306], [8.84, 3.681, 18.268], [1.44, 11.048, 26.261], [6.718, 10.977, 22.116], [4.991, 9.881, 22.639], [1.44, 4.428, 24.771], [4.94, 9.68, 24.784], [10.278, 5.91, 17.49], [6.692, 5.843, 24.29], [3.37, 5.846, 22.029], [3.03, 2.322, 20.426], [6.938, 9.448, 20.77], [4.939, 4.428, 24.774], [1.361, 2.129, 22.366], [4.941, 4.649, 22.68], [6.692, 11.093, 24.3], [1.439, 5.794, 26.246], [8.437, 11.048, 26.261], [8.442, 5.795, 26.246], [3.19, 5.842, 24.29], [8.472, 4.505, 22.666], [7.222, 5.66, 17.748], [1.51, 8.786, 20.735], [8.437, 2.99, 26.302], [5.157, 7.853, 18.58], [8.437, 8.235, 26.305], [1.332, 1.902, 16.443], [6.688, 7.09, 25.876], [3.042, 11.252, 16.262], [4.937, 2.988, 26.304], [1.44, 9.682, 24.787], [8.908, 5.902, 18.867], [7.799, 4.169, 16.424], [3.19, 3.313, 24.489], [10.19, 8.567, 24.495], [8.439, 9.681, 24.785], [10.188, 11.094, 24.305], [10.018, 5.818, 22.231], [6.688, 8.567, 24.494], [3.189, 11.094, 24.302], [10.188, 7.089, 25.876], [10.188, 1.846, 25.886], [3.189, 7.09, 25.876], [1.332, 10.019, 22.61], [1.398, 3.464, 20.825], [1.439, 2.99, 26.301], [10.224, 0.898, 22.157], [6.689, 1.843, 25.883], [10.561, 7.62, 21.699], [8.752, 8.567, 21.211], [5.271, 1.61, 21.278], [3.539, 1.88, 17.876], [1.423, 4.863, 22.508], [7.315, 4.829, 20.294], [7.651, 1.311, 19.499], [10.188, 3.315, 24.491], [4.943, 11.046, 26.258], [3.014, 7.707, 21.665], [4.94, 5.794, 26.247], [6.908, 9.612, 17.165], [10.197, 5.089, 20.346], [10.132, 10.004, 20.542], [6.722, 5.514, 22.132], [10.19, 5.842, 24.289], [6.687, 3.314, 24.49], [8.438, 4.429, 24.772], [3.19, 8.568, 24.494], [5.543, 3.288, 18.987], [8.309, 2.887, 20.27], [3.189, 1.845, 25.884], [8.559, 9.916, 22.716], [1.439, 8.234, 26.305], [3.042, 10.055, 20.465], [4.571, 1.828, 19.399], [3.682, 5.569, 14.513], [10.589, 5.402, 15.31], [1.821, 5.766, 18.382], [5.175, 9.038, 17.111], [1.159, 3.531, 18.681], [8.435, 10.078, 18.489], [4.8, 8.788, 20.599], [8.731, 5.522, 15.192], [8.238, 1.851, 22.072], [5.669, 4.187, 15.838], [3.379, 9.624, 17.311], [10.205, 2.355, 20.573], [3.854, 5.348, 17.536], [2.074, 2.324, 12.603], [0.544, 7.258, 15.174], [1.758, 4.806, 16.2], [5.493, 5.593, 18.967], [1.672, 10.088, 15.177], [9.827, 1.21, 18.0], [5.743, 2.075, 14.857], [7.504, 2.369, 15.77], [5.292, 6.557, 21.022], [0.503, 4.937, 13.715], [5.124, 7.932, 15.802], [8.65, 7.836, 19.31], [3.602, 2.722, 15.213], [3.156, 11.338, 22.162], [10.592, 2.681, 17.454], [5.214, 10.687, 19.007], [2.782, 5.059, 20.293], [4.928, 10.868, 15.688], [10.672, 9.078, 15.352], [8.15, 6.938, 22.151], [3.776, 4.499, 15.833], [1.588, 7.653, 19.172], [9.564, 9.516, 14.115], [9.886, 9.351, 16.907]]}, "run_times": ["melt and quench of 2 cells with the learned potential PET-MAD, 64 runs (183 atoms): 2,363 to 5,221 s each on 4 vCPUs (AMD EPYC, Intel Xeon).", "r²SCAN relaxation in VASP, 128 runs (183 atoms): 1,918 to 6,652 s each on 16 vCPUs (AMD EPYC, Intel Xeon).", "HSE06 single point in VASP, 4 runs (183 atoms): 1,917 to 3,871 s each on 16 vCPUs (AMD EPYC)."]}